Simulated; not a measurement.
{"step": "CH3CHCH2* → CH2CHCH2* + H*", "face": "Ir(211)", "about": "Part of a network of reactions for the thermal atomic layer deposition of Ir on itself. The slab was cut from the crystal at rev-vdW-DF2's lattice (a = 3.859 Å), and is 8.5 Å thick, with its lowest 50% of atoms held. It has (111) terraces three atoms wide, between (100) steps. In rev-vdW-DF2's tests of this slab with Cl, CO and an adatom, a finer k-mesh than the energies' moved an energy of adsorption by up to 0.008 eV (0.4%), a wider cell (where the site was the same) by 0.009 eV (0.5%), and more held layers by 0.02 eV (1.2%), where the percentages are of those energies' mean size.", "method": "Plane-wave PAW DFT in our DFT code. rev-vdW-DF2 made the structures and vibrations, from starts that learned potentials proposed, and r²SCAN+rVV10, optB88-vdW and RPBE are single points on those structures. optB88-vdW is close kin to rev-vdW-DF2, so their agreement shows little, and RPBE has no dispersion, so it binds large fragments too weakly. A star marks what is adsorbed. Each fragment is alone in its cell on a clean face, where a film that grows is crowded and rough. Energies are electronic, with no zero-point energy unless they say so. The slab is Ir72, with its lowest 36 atoms held, in a cell of 1.09 nm² by 25 Å, with a dipole correction. Its k-mesh is 2×2 shifted for structures and 3×3 shifted for energies, which are extrapolated from a Gaussian smearing of 0.2 eV. Each energy had a search for lower electronic states. rev-vdW-DF2's also tested for a magnet, and the other methods have spin only where it found one. Wavenumbers are with the slab held still, so by the reduced mass the stretch of a bond to one of its atoms is too low, by up to about half where that atom is much the lighter. Reactants and products are each at their lowest found, and apart, from runs that aren't among those timed here. Free molecules and solids were relaxed in rev-vdW-DF2 too, in cells and meshes of their own, and each method has one cutoff for them and the slab. Atoms count as bonded within 1.22 times the sum of their covalent radii plus 0.1 Å, and hollows of different stacking aren't told apart.", "search": "The learned potential PET-MAD began 18 scans and 40 guesses with the bonds half made, and refined the lowest, which it also tried at 24 other places. Another learned potential climbed from 32 copies of the lowest tops. DFT tried 4 of the lowest paths, and a lower one may exist. Moves between sites and conformers are taken to be faster than the step. One calculator jumped between all these structures, which is the likely cause of any warning on its trajectory's energy.", "known_errors": ["Against 15 barriers of small molecules on Ru, Rh, Ir and NiAl, derived from measurements (three are those of functionals that match molecular beams, one of them RPBE), the mean absolute error was 0.41 eV (46% of the mean size) in rev-vdW-DF2, 0.50 (55%) in r²SCAN+rVV10, 0.35 (39%) in optB88-vdW and 0.16 (18%) in RPBE. On average rev-vdW-DF2 put the 7 from the gas 0.56 eV (77%) too low, the 5 splittings on the surface 0.29 eV (31%) too low and the 3 recombinations 0.28 eV (22%) too high. In rev-vdW-DF2, 29 differences between them of over 0.2 eV (0.87 on average) were 58% off, and 86% had the right sign. So rev-vdW-DF2 missed our pass mark (0.2 eV and 25%, with differences under 50% off and 85% right in sign). RPBE met it. Trends between faces are barely tested. No measured case had a halogen, a precursor or a large ligand, or was on Mo or a silicide.", "A random 162 steps were searched again on PET-MAD alone, about three times as hard and from another seed. In rev-vdW-DF2 its top was over 0.1 eV lower (about 14% of a typical barrier) in 24, and that much higher in 11. Only 10 of the lower ones were converged saddles that lead to the products, and those were at most 0.5 eV lower.", "As a test of the program alone, VASP made r²SCAN+rVV10 single points on the same structures for 1099 steps of smaller fragments without spin. Its barriers differed from our DFT code's by a mean 0.004 eV (0.6% of their mean size), and by at most 0.03."], "outcome": "The top is a saddle that was converged on DFT's forces, with a negative curvature along its mode. DFT relaxations from its two sides gave the structures before and after it. Those could stop at 0.05 eV/Å, so either may be a shelf and no true minimum.", "top_above_the_reactants_eV": {"rev-vdW-DF2": 0.17, "r²SCAN+rVV10": 0.08, "optB88-vdW": 0.27, "RPBE": 0.24, "range": "0.19 eV, 100% of their mean size (0.19 eV without RPBE)"}, "top_above_the_free_molecule_eV": {"rev-vdW-DF2": -1.83, "r²SCAN+rVV10": -2.2, "optB88-vdW": -1.69, "RPBE": -0.85, "range": "1.35 eV, 82% of their mean size (0.51 eV without RPBE)", "signs": "agree"}, "reaction_energy_eV": {"rev-vdW-DF2": -0.81, "r²SCAN+rVV10": -0.98, "optB88-vdW": -0.72, "RPBE": -0.71, "range": "0.27 eV, 34% of their mean size (0.26 eV without RPBE)", "signs": "agree"}, "rates": {"about": "By transition-state theory, at kT/h over the highest in free energy of the top and the two sides, with no tunnelling, diffusion or count of equivalent paths. Where two fragments meet, a constant is per site, and is to be multiplied by both coverages. The adsorbate's atoms vibrate harmonically on a rigid slab, with imaginary modes and those under 50 cm⁻¹ raised to that, which understates the entropy of what is loosely bound.", "°C": [200, 300, 400], "forward": {"rev-vdW-DF2_zero_point_change_to_the_top_eV": -0.1, "rev-vdW-DF2_prefactor_over_the_top_at_300_°C_per_s": "4.2e+12", "log10_rate_constant_per_s": {"rev-vdW-DF2": [11.8, 12.0, 12.1], "r²SCAN+rVV10": [12.8, 12.8, 12.8], "optB88-vdW": [10.8, 11.1, 11.4], "RPBE": [11.1, 11.4, 11.6], "range": [2.0, 1.7, 1.4], "range_without_RPBE": [2.0, 1.7, 1.4]}}, "backward": {"rev-vdW-DF2_zero_point_change_to_the_top_eV": -0.01, "rev-vdW-DF2_prefactor_over_the_top_at_300_°C_per_s": "7.6e+12", "log10_rate_constant_per_s": {"rev-vdW-DF2": [2.5, 4.4, 5.7], "r²SCAN+rVV10": [1.7, 3.7, 5.1], "optB88-vdW": [2.4, 4.2, 5.5], "RPBE": [2.8, 4.6, 5.8], "range": [1.1, 0.9, 0.7], "range_without_RPBE": [0.8, 0.7, 0.6]}}, "from_the_gas": {"about": "Of an ideal gas that is trapped at every collision, and then either leaves or takes this step, on 15 sites a nm².", "collisions_per_site_and_s_at_10_Pa": [12000.0, 11000.0, 10000.0], "log10_chance_per_collision": {"rev-vdW-DF2": [0.0, 0.0, 0.0], "r²SCAN+rVV10": [0.0, 0.0, 0.0], "optB88-vdW": [0.0, 0.0, 0.0], "RPBE": [0.0, 0.0, 0.0], "range": [0.0, 0.0, 0.0], "range_without_RPBE": [0.0, 0.0, 0.0]}}}, "in_rev-vdW-DF2": {"apart": {"CH3CHCH2*": "C to 1 Ir (×2)", "CH2CHCH2*": "C to 1 Ir (×2); C to 2 Ir", "H*": "H to 2 Ir"}, "along_the_path": {"before": {"eV_against_the_top_on_the_structures_mesh": -0.04, "parting_C6–H7_Å": 1.2, "bonded": "C to 1 Ir (×3); H to 1 Ir"}, "top": {"eV_against_the_top_on_the_structures_mesh": 0.0, "parting_C6–H7_Å": 1.38, "bonded": "C to 1 Ir (×3); H to 1 Ir"}, "after": {"eV_against_the_top_on_the_structures_mesh": -0.73, "parting_C6–H7_Å": 2.37, "bonded": "C to 1 Ir (×3); H to 2 Ir"}}, "at_the_top": {"bonds_to_the_slab_Å": {"C1–Ir(s)": [2.09], "C4–Ir(s)": [2.23], "C6–Ir(s)": [2.28], "H7–Ir(s)": [1.74]}, "own_bonds_Å": {"C1–H2": 1.1, "C1–H3": 1.1, "C1–C4": 1.47, "C4–H5": 1.09, "C4–C6": 1.46, "C6–H7": 1.38, "C6–H8": 1.09, "C6–H9": 1.1}, "bader_charge_e": 0.01, "bader_charges_e": {"C1": -0.12, "H2": 0.05, "H3": 0.03, "C4": -0.07, "H5": 0.07, "C6": -0.09, "H7": 0.01, "H8": 0.06, "H9": 0.07}, "work_function_eV": {"clean": 5.53, "with_it": 4.64}, "d_band_centre_of_the_bonded_atoms_when_clean_eV": -1.9, "largest_move_of_a_slab_atom_Å": 0.14, "wavenumbers_cm-1": "544i 82 97 123 320 352 400 497 599 680 871 896 935 996 1046 1131 1166 1193 1350 1401 1418 1723 2958 2990 3027 3042 3072", "structure_Å": "C1 0.00 0.00 1.96; H2 1.06 0.24 2.12; H3 -0.36 -0.77 2.66; C4 -0.87 1.17 1.82; H5 -0.37 2.13 1.67; C6 -2.22 1.22 2.38; H7 -3.26 1.44 1.50; H8 -2.57 0.33 2.91; H9 -2.47 2.16 2.89; Ir(s) -0.24 -0.80 0.04; Ir(s) -2.30 1.03 0.11"}}, "notes": ["No barrier was sought between the gas and its adsorbed state."], "run_times": ["a search for a fragment's poses with the learned potential PET-MAD (81 atoms): 741 s on 16 vCPUs (Intel Xeon).", "a search for a step's saddles with the learned potential PET-MAD (81 atoms): 821 s on 16 vCPUs (AMD EPYC).", "rev-vdW-DF2 search for a saddle and its ends in our DFT code, with the learned potential PET-MAD choosing the steps, 2 runs (81 atoms): 529 to 1,280 s each on 16 vCPUs (AMD EPYC, Intel Xeon).", "rev-vdW-DF2 relaxation of a slab in our DFT code (72 atoms): 37 s on 16 vCPUs (AMD EPYC).", "rev-vdW-DF2 single point on a slab in our DFT code, with a search for lower electronic states, 3 runs (72 to 81 atoms): 23 to 314 s each on 16 vCPUs (AMD EPYC).", "r²SCAN+rVV10 single point on a slab in our DFT code, with a search for lower electronic states, 2 runs (72 to 81 atoms): 120 to 191 s each on 16 vCPUs (AMD EPYC).", "optB88-vdW single point on a slab in our DFT code, with a search for lower electronic states, 2 runs (72 to 81 atoms): 48 to 63 s each on 16 vCPUs (AMD EPYC).", "RPBE single point on a slab in our DFT code, with a search for lower electronic states, 2 runs (72 to 81 atoms): 37 to 116 s each on 16 vCPUs (AMD EPYC, Intel Xeon).", "searches for saddles and their ends with a learned potential, and not DFT (81 atoms): 37 s on one shared H100.", "rev-vdW-DF2 force constants of an adsorbate by finite differences in our DFT code, 2 runs (81 atoms): 561 to 1,069 s each on 16 vCPUs (AMD EPYC, Intel Xeon)."]}